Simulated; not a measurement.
{"formula": "C5H11NNiO7S", "space_group": "P2_1", "property": "band gap", "method": {"name": "HSE06, without phonons or spin–orbit coupling", "program": "dft", "known_error": "In our tests on 44 magnetic insulators of 3d metals, HSE06 missed the measured gap, mostly an edge of absorption, by 0.7 eV on average, and was usually too wide."}, "notes": ["Excitations within a partly filled d shell can absorb light far below this gap.", "Coordinates of k are in the reciprocal axes of the conventional cell.", "The remaining notes are on the crystal's structure and ground state.", "r²SCAN+rVV10 can choose the wrong magnetic order, or give one to a crystal that really has none."], "caution": "The crystal's structure or ground state is in some doubt; see the notes after the results.", "values": {"band_gap_eV": 4.95, "gap_type": "direct", "valence_top_at": "zone-boundary point k = (0.5, 0, 0)", "conduction_bottom_at": "zone-boundary point k = (0.5, 0, 0)", "least_direct_gap_eV": 4.95}, "structure": {"cell": {"a": 5.265, "b": 9.457, "c": 9.558, "beta": 103.23}, "sites": [["N", "2a", 0.1751, -0.0003, 0.2342], ["H", "2a", 0.0313, 0.9744, 0.0122], ["H", "2a", 0.1165, 0.6277, 0.3959], ["H", "2a", 0.2299, 0.3549, 0.229], ["H", "2a", 0.2714, 0.6632, 0.2765], ["H", "2a", 0.3207, 0.1592, 0.753], ["H", "2a", 0.3296, 0.95, 0.207], ["H", "2a", 0.3812, 0.9572, 0.617], ["H", "2a", 0.3848, 0.2403, 0.1259], ["H", "2a", 0.4729, 0.1249, 0.3576], ["H", "2a", 0.4815, 0.0447, 0.852], ["H", "2a", 0.4612, 0.3626, 0.4723], ["Ni", "2a", 0.0307, 0.8822, 0.3794], ["C", "2a", 0.0329, 0.5199, 0.8967], ["C", "2a", 0.1152, 0.173, 0.417], ["C", "2a", 0.2326, 0.2484, 0.1861], ["C", "2a", 0.2667, 0.1358, 0.3031], ["C", "2a", 0.2938, 0.4558, 0.8866], ["O", "2a", 0.0389, 0.5819, 0.5526], ["O", "2a", 0.1592, 0.2921, 0.4771], ["O", "2a", 0.1113, 0.6853, 0.3096], ["O", "2a", 0.3043, 0.3877, 0.7733], ["O", "2a", 0.3638, 0.8862, 0.5401], ["O", "2a", 0.4491, 0.0855, 0.7535], ["O", "2a", 0.4865, 0.4764, 0.9875], ["S", "2a", 0.0874, 0.7105, 0.9255]], "relaxed_in": "r²SCAN+rVV10", "starting_structure": "a measured one from the Crystallography Open Database"}, "ground_state": {"method": "r²SCAN+rVV10", "program": "dft", "energy_above_hull_meV_per_atom": 122, "band_gap_eV": 3.37, "magnetic_order": "antiferromagnetic"}, "notes_on_the_results": {"notes": ["The valence bands are as high at the zone-boundary point k = (0.5, 0, −0.5), to within 0.01 eV.", "The remaining notes are on the crystal's structure and ground state.", "Learned potentials relaxed some other structures of this formula and put them higher, and DFT didn't calculate them, so one may still be lower."]}, "run_times": {"this_property": ["HSE06 single point with band energies (52 atoms, 12 k-points, bands at 7 k-points, spin-polarised): 2.8 min on 16 vCPUs (AMD EPYC)."]}}